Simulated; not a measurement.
{"formula": "Ba2MnAs2", "space_group": "Ibam", "property": "relaxed structure and formation energy", "method": {"name": "r²SCAN+rVV10", "program": "dft", "known_error": "On compounds with a large volume per atom in our tests, it missed measured formation enthalpies by 0.06 eV per atom and volumes by 1.7% on average. Its competing phases and elements may have used any of our builds. Put on one zero, their energies agreed within 0.13 meV per atom in nine of ten, but about one magnetic run in fifty ended in another state."}, "notes": ["A learned potential took the relaxation's first steps, and DFT finished it. No distortion of lower symmetry was looked for, except any that an order of spins or orbitals brings, so the crystal may be unstable against one.", "The hull is built from a list of measured and predicted phases of these elements, in the same method. Most of those were relaxed by a learned potential and then loosely by DFT, which in a few left the potential's cell as it was.", "In our tests the cohesive energies of 22 transition metals missed by 0.4 eV per atom on average, and a compound carries its elements' errors in proportion.", "Our list of phases has no other structure of this formula, so none was compared.", "Its gap is called direct or indirect in the zone of the magnetic cell, which is twice as large as the crystal's primitive cell and folds its bands.", "Without a U, the gap in r²SCAN+rVV10 of a compound with moments on an open d shell can be several times too narrow.", "r²SCAN+rVV10 can choose the wrong magnetic order, or give one to a crystal that really has none."], "structure": {"cell": {"a": 6.999, "b": 13.451, "c": 6.474}, "sites": [["Ba", "8j", 0.1846, 0.3579, 0], ["Mn", "4a", 0, 0, 0.25], ["As", "8j", 0.2025, 0.1069, 0]], "relaxed_in": "r²SCAN+rVV10", "before_relaxation": {"source": "a calculated one from the Alexandria database", "space_group": "Ibam", "cell": {"a": 7.057, "b": 13.602, "c": 6.578}, "sites": [["Ba", "8j", 0.187, 0.3584, 0], ["Mn", "4a", 0, 0, 0.25], ["As", "8j", 0.2004, 0.1065, 0]]}}, "values": {"formation_energy_eV_per_atom": -1.192, "energy_above_hull_meV_per_atom": 0, "cohesive_energy_eV_per_atom": 4.0, "band_gap_eV": 0.91, "gap_is_direct": true, "least_direct_gap_eV": 0.91, "density_g_per_cm3": 5.23, "volume_Å3_per_atom": 30.47, "magnetic_order": "antiferromagnetic", "kind_of_order_is_decided_in_this_method": true, "net_moment_μB_per_formula_unit": 0.0, "dimensions_of_bonding": 3, "is_polar": false, "nearest_neighbours_Å": {"Mn–As": 2.59, "Ba–Mn": 3.34}, "neighbours": {"Ba": "2 Mn at 3.34 Å, 6 As at 3.37 to 3.66 Å and 2 Ba at 4.14 Å [BaAs₆ octahedron, angles 69 to 102°]", "Mn": "4 As at 2.59 Å, 2 Mn at 3.24 Å and 4 Ba at 3.34 Å [MnAs₄ tetrahedron, angles 103 to 114°]", "As": "2 Mn at 2.59 Å (77° apart) and 6 Ba at 3.37 to 3.66 Å"}, "lowest_mixture_of_other_formulas": [{"formula": "Ba3As2", "space_group": "I-42d", "share_of_atoms": 0.5, "formation_energy_eV_per_atom": -1.353, "structure_is_by_analogy": true}, {"formula": "BaMn2As2", "space_group": "I4/mmm", "share_of_atoms": 0.5, "formation_energy_eV_per_atom": -0.998, "structure_is_from": "the Materials Project"}], "energy_above_that_mixture_meV_per_atom": -16}, "notes_on_the_results": {"notes": ["Through its 6 As, Ba shares faces with 2 Mn, edges with 12 Ba, and corners with 6 Ba (Ba–As–Ba 148 to 169°) and 6 Mn. Through its 4 As, Mn shares faces with 4 Ba, edges with 2 Mn, and corners with 12 Ba.", "The formation energy is relative to bcc Ba, antiferromagnetic δ-Mn (lower in r²SCAN+rVV10 than its usual form) and grey As.", "The relaxed crystal is itself among the listed phases, one from Alexandria."]}, "run_times": {"relaxation_and_ground_state": ["The learned potential PET-OMat, first guess at the structure, which DFT may not use (10 atoms): 8 s on 4 vCPUs (Intel Xeon).", "r²SCAN+rVV10 single point (10 atoms, 32 k-points, spin-polarised): 13 s on 4 vCPUs (AMD EPYC).", "r²SCAN+rVV10 single point, 12 runs (spin-polarised): from 10 s (10 atoms, 147 k-points, light settings) to 28 s (20 atoms, 108 k-points, light settings) on 16 vCPUs (AMD EPYC), summing to 3.3 min.", "r²SCAN+rVV10 relaxation, 2 runs (spin-polarised, 5 steps): 18 s (10 atoms, 128 k-points) and 24 s (20 atoms, 30 k-points) on 16 vCPUs (AMD EPYC).", "r²SCAN+rVV10 single point with band energies, 2 runs (20 atoms, 72 k-points, spin-polarised): 21 s (bands at 5 k-points) and 66 s (bands at 89 k-points) on 16 vCPUs (AMD EPYC).", "Together these used 89 vCPU-minutes."]}}